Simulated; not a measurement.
{"molecule": "TiMeF2", "what": "How difluoro(methyl)titanium ionises, takes up an electron and breaks into ions, in the gas", "formula": "CH3F2Ti", "ligands": {"Me": "methyl"}, "about": "Each species is calculated as one molecule in vacuum, in its lowest form found. Molecules are chosen to fill series, and some have never been made.", "series": ["The ions of MMeF2, in the gas", "The ions of TiF2X, in the gas", "The ions of TiMeX2, in the gas", "The ions of TiMe₃₋ₙFₙ, in the gas", "The ions of TiMeFₙ, in the gas", "Ions by the loss of Me from MMeF2, in the gas", "Ions by the loss of X from TiF2X, in the gas", "Ions by the loss of Me from TiMeX2, in the gas", "Ions by the loss of Me from TiMeFₙ, in the gas", "Ions by the loss of F from MMeF2, in the gas", "Ions by the loss of F from TiF2X, in the gas", "Ions by the loss of X from TiMeX2, in the gas", "Ions by the loss of F from TiMeFₙ, in the gas"], "method": {"program": "PySCF 2.15.1, with density fitting. Our own code converges most of its orbitals, by direct minimisation, moves the atoms, and does some of its sums in a faster order.", "structures": "Relaxed in ωB97X-D3(BJ) and def2-TZVP (def2-SVP on C and H past 12 atoms), with core potentials beyond Kr, and with diffuse s and p functions for an anion. Differences of its forces gave the harmonic vibrations. Hirshfeld's charges and spins rest on spherical, spin-restricted Hartree–Fock atoms in their ground configurations, with fractional fillings.", "search": "A neutral's shapes, conformers and spins were searched with the learned potential OrbMol-v2, and then with DFT. Each ion was relaxed in its likely spins, first in def2-SVP, from the neutral's structure, from forms that the potential proposed and, with up to 8 atoms, from stretched and bent ones. It's the lowest form that any start reached, even if its bonds changed. Other isomers weren't searched for, and may lie lower.", "energies": "Differences of single points on those structures, with all electrons and scalar relativity (X2C), in x2c-TZVPPall with diffuse s, p and d functions (on H, x2c-TZVPall with a diffuse s). Each electronic state is the lowest found in ωB97X-D3(BJ), and the other methods start from it. Open shells are unrestricted, and so is a singlet where that was found to lower it. The main method is ωB97M-V, whose VV10 term is added after convergence, and B2GP-PLYP is a double hybrid. Each species has the spin that is lowest in ωB97M-V, unless all three other functionals put another lower. PBE0, and r²SCAN more so, tend to spread a hole or an extra electron too widely, which makes such ions too stable. An anion counts only if it holds its electron, in ωB97M-V and at its own structure, since the energy of one that doesn't depends on the basis.", "CCSD(T)": "On BHandHLYP's determinant of the same state, in x2c-QZVPPall with diffuse s to f functions (on H, x2c-TZVPPall with diffuse s and p). The empty orbitals are cut to the natural ones with fillings over about 10⁻⁴, and MP2 adds the rest. The valence is correlated, with the outer core of groups 1 to 12 and the filled d shell of groups 13 and 14. It isn't extrapolated to a complete basis.", "shared_terms": "Every method's value includes the same spin–orbit shift, from two-component X2C with Boettger's screening, in a split-valence basis, with 30% exact and 70% non-collinear Slater exchange, whose spin part is scaled where a transition metal's spin would otherwise change. In tests that scaling itself lowered a state by up to 0.14 eV (2% of an ionisation energy), and which states had it isn't recorded. The shift can also miss much of a degenerate level's lowering, which matters most in small radicals of heavy metals. Adiabatic values and thresholds are for 0 K, with the same unscaled zero-point energies. Vertical ones have none. An affinity is positive where the anion lies below the neutral.", "neutrals_whose_search_was_refined_in_PBE0-D3(BJ)_in_dft": ["TiF2", "CH3"]}, "checks_against_measurements": ["On 24 measured vertical ionisation energies of transition metals' compounds (d⁰ and d¹⁰ halides and oxides, metallocenes and two carbonyls), ωB97M-V is off by a mean of 0.22 eV (2.3%), which passes the limit of 5% that was set beforehand, as do its trends. It had no case like this one, so this counts as unchecked.", "On 23 measured adiabatic ionisation energies of transition metals' compounds (small oxides, carbonyls, Cp compounds and three monofluorides), ωB97M-V is off by a mean of 0.22 eV (2.9%), which passes the limit of 5% that was set beforehand, as do its trends. It had no case like this one, so this counts as unchecked.", "On 36 measured adiabatic electron affinities of transition metals' compounds (mostly oxides and carbonyls, with only two halides), ωB97M-V is off by a mean of 0.20 eV (9.8%), which passes the limit of 12% that was set beforehand, as do its trends. It had no case like this one, so this counts as unchecked.", "On 14 measured vertical detachment energies (two thirds of them of metal halides' closed-shell anions), ωB97M-V is off by a mean of 0.13 eV (2.7%), but that is too few to judge. It gave no value for 1 more. Its mean signed error is -2.0%, and its largest is 0.22 eV. Its differences between related molecules are 17% off, and 5 of the 5 that are clearly not zero have the right sign. The other methods' mean errors are PBE0-D3(BJ) 11.1% on 14, r²SCAN-D4 15.0% on 14, B2GP-PLYP-D3(BJ) 5.4% on 14, CCSD(T) 1.2% on 14.", "On 16 measured thresholds of dissociative ionisation (of halomethanes, three hydrides and three carbonyls), ωB97M-V is off by a mean of 0.25 eV (2.1%), which passes the limit of 3% that was set beforehand, as do its trends. It had no case like this one, so this counts as unchecked.", "Vertical affinities and the other thresholds have no check of their own."], "check_of_the_search": "120 of these molecules, of up to 25 atoms, were drawn at random and calculated again from other starts, with twice the search. Of 63 main-group ones, 59 kept their ionisation energies and adiabatic affinity within 0.05 eV (about 0.5% of an ionisation energy), and in 1 a value changed by over 0.2 eV or only one search found the ion. Of 57 with a transition metal, 54 kept their ionisation energies and adiabatic affinity within 0.05 eV (about 0.5% of an ionisation energy), and in none a value changed by over 0.2 eV or only one search found the ion.", "check_in_a_second_code": "Psi4 1.11 repeated ωB97M-V's single points for 56 small molecules drawn at random, from its own first guess and with no search for the electronic state. Of 99 adiabatic ionisation energies and affinities, 88 agree within 0.02 eV (about 0.2% of an ionisation energy, or 1% of an affinity), and 9 differ by over 0.1 eV. In 8 of those Psi4's total energies are the higher, as they would be if it stopped in a higher state. The median difference is 0.3 meV. ", "doubts": ["Some of these results are doubtful; see the notes after them."], "ionisation": {"vertical_ionisation_energy": {"eV": {"ωB97M-V": 8.87, "PBE0-D3(BJ)": 8.78, "r²SCAN-D4": 8.49, "B2GP-PLYP-D3(BJ)": 8.78, "CCSD(T)": 8.8}, "agreement": "They agree on its sign, and span 0.38 eV (4% of ωB97M-V's).", "of_which_eV": {"spin–orbit": 0.0}}, "adiabatic_ionisation_energy": {"eV": {"ωB97M-V": 8.43, "PBE0-D3(BJ)": 8.33, "r²SCAN-D4": 8.06, "B2GP-PLYP-D3(BJ)": 8.36, "CCSD(T)": 8.36}, "agreement": "They agree on its sign, and span 0.37 eV (4% of ωB97M-V's).", "of_which_eV": {"zero-point": 0.03, "spin–orbit": 0.0}}, "the_ion's_relaxation_from_the_neutral's_structure_in_ωB97M-V_eV": -0.46, "the_orbital_that_is_emptied_in_ωB97M-V": {"percent_on": {"Ti 3d": 70, "Ti 4s": 16, "C 2p": 6, "beyond the free atoms' filled and partly filled shells": 5}, "rms_radius_Å": 1.2, "without_that_electron_it_is_a": "singlet"}}, "attachment": {"vertical_electron_affinity": {"eV": {"ωB97M-V": 0.66, "PBE0-D3(BJ)": 0.58, "r²SCAN-D4": 0.62, "B2GP-PLYP-D3(BJ)": 0.61, "CCSD(T)": 0.67}, "agreement": "They agree on its sign, and span 0.09 eV (14% of ωB97M-V's).", "of_which_eV": {"spin–orbit": 0.0}}, "adiabatic_electron_affinity": {"eV": {"ωB97M-V": 0.85, "PBE0-D3(BJ)": 0.85, "r²SCAN-D4": 0.73, "B2GP-PLYP-D3(BJ)": 0.8, "CCSD(T)": 0.8}, "agreement": "They agree on its sign, and span 0.12 eV (14% of ωB97M-V's).", "of_which_eV": {"zero-point": 0.05, "spin–orbit": 0.0}}, "anion's_vertical_detachment_energy": {"eV": {"ωB97M-V": 1.17, "PBE0-D3(BJ)": 1.22, "r²SCAN-D4": 1.1, "B2GP-PLYP-D3(BJ)": 1.13, "CCSD(T)": 1.14}, "agreement": "They agree on its sign, and span 0.12 eV (10% of ωB97M-V's).", "of_which_eV": {"spin–orbit": 0.0}}, "the_ion's_relaxation_from_the_neutral's_structure_in_ωB97M-V_eV": -0.15, "the_extra_electron's_orbital_in_the_relaxed_anion_in_ωB97M-V": {"percent_on": {"Ti 3d": 91, "beyond the free atoms' filled and partly filled shells": 5}, "rms_radius_Å": 1.1, "without_that_electron_it_is_a": "doublet"}}, "breaking": {"a_threshold_is": "The least energy that an electron has to bring, for two parts at rest in their lowest forms. An ion can appear later than that, since no barrier or rate of breaking is calculated, and attachment happens only at the molecule's resonances, which aren't calculated either. A negative threshold means that the step gives out energy. To break a bond into neutrals or an ion pair, an electron usually has to excite the molecule first, which can take several eV more than the energy given. Only the breaks that are listed were calculated, and another, such as one within a ligand or the loss of H2 or HX, may need less.", "breaks": [{"parts": [{"species": "TiF2", "name": "titanium difluoride", "spins": {"TiF2": "triplet", "TiF2⁺": "doublet", "TiF2⁻": "doublet"}, "in_ωB97M-V_eV": {"adiabatic ionisation energy": 7.85, "adiabatic electron affinity": 1.07}}, {"species": "CH3", "name": "methyl radical", "spins": {"CH3": "doublet", "CH3⁺": "singlet", "CH3⁻": "singlet"}, "in_ωB97M-V_eV": {"adiabatic ionisation energy": 9.74, "adiabatic electron affinity": 0.05}}], "thresholds": [{"bond dissociation energy at 0 K": "TiMeF2 → TiF2 + CH3", "eV": {"ωB97M-V": 2.77, "PBE0-D3(BJ)": 2.72, "r²SCAN-D4": 2.69, "B2GP-PLYP-D3(BJ)": 2.71, "CCSD(T)": 2.88}, "agreement": "They agree on its sign, and span 0.19 eV (7% of ωB97M-V's).", "of_which_eV": {"zero-point": -0.13, "spin–orbit": 0.0}}, {"dissociative ionisation": "e⁻ + TiMeF2 → TiF2⁺ + CH3 + 2 e⁻", "eV": {"ωB97M-V": 10.62, "PBE0-D3(BJ)": 10.61, "r²SCAN-D4": 10.56, "B2GP-PLYP-D3(BJ)": 10.6, "CCSD(T)": 10.75}, "agreement": "They agree on its sign, and span 0.19 eV (2% of ωB97M-V's).", "of_which_eV": {"zero-point": -0.11, "spin–orbit": 0.0}, "dissociation_energy_of_TiMeF2⁺_into_these_in_ωB97M-V_eV": 2.19}, {"dissociative ionisation": "e⁻ + TiMeF2 → TiF2 + CH3⁺ + 2 e⁻", "eV": {"ωB97M-V": 12.5, "PBE0-D3(BJ)": 12.71, "r²SCAN-D4": 12.84, "B2GP-PLYP-D3(BJ)": 12.48, "CCSD(T)": 12.68}, "agreement": "They agree on its sign, and span 0.36 eV (3% of ωB97M-V's).", "of_which_eV": {"zero-point": -0.09, "spin–orbit": 0.0}, "dissociation_energy_of_TiMeF2⁺_into_these_in_ωB97M-V_eV": 4.08}, {"dissociative attachment": "e⁻ + TiMeF2 → TiF2⁻ + CH3", "eV": {"ωB97M-V": 1.7, "PBE0-D3(BJ)": 1.87, "r²SCAN-D4": 1.86, "B2GP-PLYP-D3(BJ)": 1.72, "CCSD(T)": 1.78}, "agreement": "They agree on its sign, and span 0.17 eV (10% of ωB97M-V's).", "of_which_eV": {"zero-point": -0.15, "spin–orbit": 0.0}, "dissociation_energy_of_TiMeF2⁻_into_these_in_ωB97M-V_eV": 2.55}, {"dissociative attachment": "e⁻ + TiMeF2 → TiF2 + CH3⁻", "eV": {"ωB97M-V": 2.72, "PBE0-D3(BJ)": 2.79, "r²SCAN-D4": 2.82, "B2GP-PLYP-D3(BJ)": 2.76, "CCSD(T)": 2.82}, "agreement": "They agree on its sign, and span 0.10 eV (4% of ωB97M-V's).", "of_which_eV": {"zero-point": -0.16, "spin–orbit": 0.0}, "dissociation_energy_of_TiMeF2⁻_into_these_in_ωB97M-V_eV": 3.57}, {"ion pair": "e⁻ + TiMeF2 → TiF2⁺ + CH3⁻ + e⁻", "eV": {"ωB97M-V": 10.56, "PBE0-D3(BJ)": 10.68, "r²SCAN-D4": 10.69, "B2GP-PLYP-D3(BJ)": 10.65, "CCSD(T)": 10.7}, "agreement": "They agree on its sign, and span 0.14 eV (1% of ωB97M-V's).", "of_which_eV": {"zero-point": -0.14, "spin–orbit": 0.0}}]}, {"parts": [{"species": "TiMeF", "name": "fluoro(methyl)titanium", "spins": {"TiMeF": "triplet", "TiMeF⁺": "doublet", "TiMeF⁻": "doublet"}, "in_ωB97M-V_eV": {"adiabatic ionisation energy": 7.19, "adiabatic electron affinity": 0.73}}, {"species": "F", "name": "fluorine atom", "spins": {"F": "doublet", "F⁺": "triplet", "F⁻": "singlet"}, "in_ωB97M-V_eV": {"adiabatic ionisation energy": 17.43, "adiabatic electron affinity": 3.34}}], "thresholds": [{"bond dissociation energy at 0 K": "TiMeF2 → TiMeF + F", "eV": {"ωB97M-V": 6.4, "PBE0-D3(BJ)": 6.31, "r²SCAN-D4": 6.53, "B2GP-PLYP-D3(BJ)": 6.45, "CCSD(T)": 6.61}, "agreement": "They agree on its sign, and span 0.30 eV (5% of ωB97M-V's).", "of_which_eV": {"zero-point": -0.08, "spin–orbit": 0.0}}, {"dissociative ionisation": "e⁻ + TiMeF2 → TiMeF⁺ + F + 2 e⁻", "eV": {"ωB97M-V": 13.59, "PBE0-D3(BJ)": 13.52, "r²SCAN-D4": 13.73, "B2GP-PLYP-D3(BJ)": 13.69, "CCSD(T)": 13.86}, "agreement": "They agree on its sign, and span 0.34 eV (3% of ωB97M-V's).", "of_which_eV": {"zero-point": -0.06, "spin–orbit": 0.0}, "dissociation_energy_of_TiMeF2⁺_into_these_in_ωB97M-V_eV": 5.16}, {"dissociative ionisation": "e⁻ + TiMeF2 → TiMeF + F⁺ + 2 e⁻", "eV": {"ωB97M-V": 23.83, "PBE0-D3(BJ)": 23.74, "r²SCAN-D4": 24.05, "B2GP-PLYP-D3(BJ)": 23.82, "CCSD(T)": 23.93}, "agreement": "They agree on its sign, and span 0.31 eV (1% of ωB97M-V's).", "of_which_eV": {"zero-point": -0.08, "spin–orbit": 0.0}, "dissociation_energy_of_TiMeF2⁺_into_these_in_ωB97M-V_eV": 15.4}, {"dissociative attachment": "e⁻ + TiMeF2 → TiMeF⁻ + F", "eV": {"ωB97M-V": 5.68, "PBE0-D3(BJ)": 5.68, "r²SCAN-D4": 5.91, "B2GP-PLYP-D3(BJ)": 5.87, "CCSD(T)": 5.79}, "agreement": "They agree on its sign, and span 0.23 eV (4% of ωB97M-V's).", "of_which_eV": {"zero-point": -0.11, "spin–orbit": 0.0}, "dissociation_energy_of_TiMeF2⁻_into_these_in_ωB97M-V_eV": 6.53}, {"dissociative attachment": "e⁻ + TiMeF2 → TiMeF + F⁻", "eV": {"ωB97M-V": 3.07, "PBE0-D3(BJ)": 3.09, "r²SCAN-D4": 3.24, "B2GP-PLYP-D3(BJ)": 3.1, "CCSD(T)": 3.26}, "agreement": "They agree on its sign, and span 0.19 eV (6% of ωB97M-V's).", "of_which_eV": {"zero-point": -0.08, "spin–orbit": 0.0}, "dissociation_energy_of_TiMeF2⁻_into_these_in_ωB97M-V_eV": 3.92}, {"ion pair": "e⁻ + TiMeF2 → TiMeF⁺ + F⁻ + e⁻", "eV": {"ωB97M-V": 10.26, "PBE0-D3(BJ)": 10.3, "r²SCAN-D4": 10.45, "B2GP-PLYP-D3(BJ)": 10.33, "CCSD(T)": 10.51}, "agreement": "They agree on its sign, and span 0.25 eV (2% of ωB97M-V's).", "of_which_eV": {"zero-point": -0.06, "spin–orbit": 0.0}}]}], "notes": ["In ωB97M-V the lowest dissociative ionisation here is e⁻ + TiMeF2 → TiF2⁺ + CH3 + 2 e⁻, at 10.62 eV. It's the lowest in the other methods too.", "In ωB97M-V the lowest dissociative attachment here is e⁻ + TiMeF2 → TiF2⁻ + CH3, at 1.70 eV. It's the lowest in the other methods too."]}, "structures": [{"species": "TiMeF2", "spin": "doublet", "⟨S²⟩_in_ωB97M-V": 0.75, "starts_relaxed": {"by the learned potential": 24, "by DFT": 5}, "in_ωB97X-D3(BJ)": {"parts": [{"part": "Ti", "count": 1, "Hirshfeld_charge_e": 0.7, "Hirshfeld_spin": 0.99}, {"part": "Me", "count": 1, "distances_Å": {"Ti–C": 2.083}, "Hirshfeld_charge_e": -0.16, "Hirshfeld_spin": 0.0}, {"part": "F", "count": 2, "distances_Å": {"Ti–F": 1.785}, "Hirshfeld_charge_e": -0.27, "Hirshfeld_spin": 0.0}], "angles_degrees": {"C–Ti–F": [116, 117], "F–Ti–F": [126]}, "zero_point_energy_eV": 1.038, "harmonic_wavenumbers_cm⁻¹": "72 103 154 173 418 508 545 684 763 1185 1430 1435 3026 3107 3140", "atoms_Å": "Ti 0.000 0.000 0.000; C -1.488 0.544 1.352; H -1.486 -0.101 2.235; H -2.461 0.426 0.854; H -1.398 1.587 1.670; F 0.830 1.326 -0.859; F 0.458 -1.725 -0.018"}}, {"species": "TiMeF2⁺", "spin": "singlet", "spins_relaxed": ["singlet", "triplet"], "starts_relaxed": {"by the learned potential": 26, "by DFT": 8}, "in_ωB97X-D3(BJ)": {"parts": [{"part": "Ti", "count": 1, "Hirshfeld_charge_e": 1.12}, {"part": "Me", "count": 1, "distances_Å": {"Ti–C": 1.969}, "Hirshfeld_charge_e": 0.15}, {"part": "F", "count": 2, "distances_Å": {"Ti–F": 1.706}, "Hirshfeld_charge_e": -0.13}], "angles_degrees": {"C–Ti–F": [106], "F–Ti–F": [116]}, "zero_point_energy_eV": 1.067, "harmonic_wavenumbers_cm⁻¹": "95 162 180 188 427 582 623 823 882 1212 1369 1390 3012 3118 3141", "atoms_Å": "Ti 0.000 0.000 0.000; C -1.895 0.334 0.418; H -2.141 -0.324 1.263; H -2.530 0.106 -0.444; H -1.970 1.398 0.681; F 0.421 1.110 -1.225; F 0.116 -1.649 -0.422"}}, {"species": "TiMeF2⁻", "spin": "triplet", "⟨S²⟩_in_ωB97M-V": 2.0, "spins_relaxed": ["singlet", "triplet"], "electronic_energies_of_other_low_spins_over_this_one_eV": {"singlet": {"ωB97M-V": 0.05, "PBE0-D3(BJ)": 0.14, "r²SCAN-D4": 0.01, "B2GP-PLYP-D3(BJ)": 0.14, "note": "This is a mixture of spins (⟨S²⟩ is 0.43 in ωB97M-V), so the pure singlet's gap may differ much."}}, "starts_relaxed": {"by the learned potential": 44, "by DFT": 14}, "in_ωB97X-D3(BJ)": {"parts": [{"part": "Ti", "count": 1, "Hirshfeld_charge_e": 0.18, "Hirshfeld_spin": 1.89}, {"part": "Me", "count": 1, "distances_Å": {"Ti–C": 2.212}, "Hirshfeld_charge_e": -0.41, "Hirshfeld_spin": 0.08}, {"part": "F", "count": 2, "distances_Å": {"Ti–F": 1.882}, "Hirshfeld_charge_e": -0.38, "Hirshfeld_spin": 0.01}], "angles_degrees": {"C–Ti–F": [111, 115], "F–Ti–F": [134]}, "zero_point_energy_eV": 0.987, "harmonic_wavenumbers_cm⁻¹": "55 80 99 138 430 466 470 526 597 1122 1448 1454 2970 3030 3040", "atoms_Å": "Ti 0.000 0.000 0.000; C -1.362 0.566 1.649; H -1.074 0.135 2.621; H -2.410 0.277 1.468; H -1.355 1.660 1.775; F 0.881 1.441 -0.830; F 0.006 -1.869 -0.255"}}], "notes_on_the_results": {"doubts": ["The singlet of TiMeF2⁻ lies too close to its triplet to be sure of its spin.", "In the reference determinant of CCSD(T), TiMeF⁻ is a mixture of spins (⟨S²⟩ is 1.22, against 0.75 for a pure doublet), which makes CCSD(T) and B2GP-PLYP-D3(BJ) less sure.", "In the reference determinant of CCSD(T), TiMeF2⁻ at the neutral's structure is a mixture of spins (⟨S²⟩ is 0.62, against 0.00 for a pure singlet), which makes CCSD(T) less sure."]}, "run_times": ["search over shapes, conformers and spins, with the learned potential OrbMol-v2, 2 runs (6 to 7 atoms): 17 to 26 s each on 4 vCPUs (AMD EPYC).", "ωB97X-D3(BJ) relaxations of a neutral species, with its vibrations, and its single points in four functionals and with spin–orbit coupling, and its ions at that structure, its Hartree–Fock orbitals and its dipole in small fields, in PySCF, 5 runs (1 to 7 atoms): 14 to 673 s each on 4 vCPUs (AMD EPYC).", "CCSD(T) in a quadruple-zeta basis, in PySCF, 6 runs (7 atoms): 54 to 650 s each on 16 vCPUs (AMD EPYC).", "search over the ions' shapes, conformers and spins, with the learned potential OrbMol-v2, 4 runs (3 to 7 atoms): 17 to 38 s each on 4 vCPUs (AMD EPYC, Intel Xeon).", "ωB97X-D3(BJ) relaxations of a cation, with its vibrations, and its single points in four functionals and with spin–orbit coupling, in PySCF, 5 runs (1 to 7 atoms): 10 to 258 s each on 4 vCPUs (AMD EPYC).", "ωB97X-D3(BJ) relaxations of an anion, with its vibrations, and its single points in four functionals and with spin–orbit coupling, in PySCF, 5 runs (1 to 7 atoms): 13 to 1,249 s each on 4 vCPUs (AMD EPYC, Intel Xeon).", "CCSD(T) in a quadruple-zeta basis, in PySCF, 6 runs (3 to 6 atoms): 83 to 991 s each on 8 vCPUs (AMD EPYC, Intel Xeon).", "CCSD(T) in a quadruple-zeta basis, in PySCF, 6 runs (1 to 4 atoms): 7 to 14 s each on 4 vCPUs (AMD EPYC).", "a repeat of two charges' ωB97M-V single points, for the orbital between them, in PySCF (7 atoms): 73 s on 4 vCPUs (Intel Xeon)."]}